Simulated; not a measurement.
{"formula": "Fr2AmTe3O12", "space_group": "R-3m", "property": "refractive index and optical absorption", "method": {"name": "r²SCAN by independent particles, moved to HSE06's gap, without excitons, local fields, phonons or spin–orbit coupling", "program": "dft", "known_error": "In our test on PbTe, whose gap spin–orbit coupling nearly closes, this method falsely made it a solar cell of 28% efficiency."}, "notes": ["Spin–orbit coupling, which is left out, splits a partly filled f shell, and may change the gap and this spectrum markedly.", "The onsets share the error of HSE06's gap. We have no test on such magnets, and in our tests on four magnetic dioxides of actinides HSE06 missed the measured gap by 0.3 eV on average.", "The remaining notes are on the crystal's structure and ground state.", "Nearly all the compounds of Am and Fr from which the hull is built are copies of like elements' compounds, so a missing competing phase is likelier than usual.", "A partly filled 5f shell has several states in r²SCAN, and a calculation can end in one that is up to 0.1 eV per atom above the lowest, with another gap and another ranking of the magnetic orders. In our tests against measurement, r²SCAN bound trivalent americium too weakly, by about 0.8 eV for each Am atom, and tetravalent by 0.4. So it can make americium divalent where it really isn't.", "The ground state's moments on americium are the spins alone, without the orbital moments that spin–orbit coupling brings. In trivalent americium, the usual kind, the orbital moment cancels the spin, so americium may really have no moment.", "r²SCAN puts the filled 5f levels of americium too high and the empty ones too low, so the real gap may be much wider than r²SCAN's, as it was by 1.5 to 2 eV in our tests of three dioxides.", "With spin–orbit coupling a gap in r²SCAN is usually too narrow, so it needn't be nearer the real one than the gap without.", "r²SCAN can choose the wrong magnetic order, or give one to a crystal that really has none."], "caution": "Some of these results are doubtful; see the notes after them.", "values": {"refractive_index_at_long_wavelengths": 1.89, "electronic_permittivity": 3.58, "refractive_index_at_589_nm": 1.94, "refractive_index_at_589_nm_by_polarisation": {"across c": 1.9, "along c": 2.01}, "birefringence_at_long_wavelengths": 0.082, "birefringence_at_589_nm": 0.104, "abbe_number": 25, "onset_of_direct_absorption_at_1_per_μm_eV": 3.28, "onset_above_band_gap_eV": 0.06, "onset_of_direct_absorption_at_10_per_μm_eV": 4.46, "direct_absorption_at_589_nm_per_μm": 0, "efficiency_of_an_ideal_solar_cell_0.5_μm_thick_by_direct_absorption_percent": 2.0}, "structure": {"cell": {"a": 7.289, "c": 19.225}, "sites": [["Fr", "6c", 0, 0, 0.3779], ["Am", "3a", 0, 0, 0], ["Te", "9d", 0.5, 0, 0.5], ["O", "18h", 0.1304, 0.8696, 0.1851], ["O", "18h", 0.1361, 0.8639, 0.9292]], "relaxed_in": "r²SCAN", "starting_structure": "a guess, made by putting other elements into another crystal's structure, with its cell estimated from like compounds, by learned potentials and a fit to DFT's volumes"}, "ground_state": {"method": "r²SCAN", "program": "dft", "energy_above_hull_meV_per_atom": 0, "magnetic_order": "antiferromagnetic"}, "notes_on_the_results": {"notes": ["Spin–orbit coupling takes much of r²SCAN's gap, so this spectrum, which lacks it, may be far from the real one.", "Every transition is moved up by 1.98 eV, which makes the least direct gap 3.23 eV, as in HSE06. That is also its band gap, to within 0.02 eV.", "The transition across r²SCAN's least direct gap is forbidden or nearly so: its Kane energy 2|p|²/m is under 0.01 eV. No transition at that point up to 3.0 eV higher has a mean Kane energy of 1 eV.", "Some polarisation reaches 1 per μm at 3.25 eV, and at 3.36 eV all of them do, a spread of 0.11 eV. By axis, it is first reached at 3.34 eV across c and 3.25 eV along c.", "Up to 10 eV, the mean ε₂, smoothed by 0.1 eV, has peaks of 0.32 at 3.4 eV, 1.6 at 5.6 eV, 2.0 at 6.9 eV and 1.9 at 8.7 eV.", "The shift exceeds the gap that it corrects, so the strength of the absorption near the edge is uncertain. Where that absorption is strong, the index is uncertain too, even at long wavelengths. In a magnet one shift for all transitions is crude, and those within an ion's own shell, which colour many such crystals, are missing. With Am, spin–orbit coupling could lower the edge by anything from almost nothing to about 1.2 eV, and no value from this spectrum is corrected for that. If p, d or f levels of Am and Te form a band edge, spin–orbit coupling mixes them, which can brighten a weak or forbidden transition, though not one that parity forbids, and can shrink the spread between polarisations. r²SCAN misplaces the f levels of Am, so the transitions from or to them are unreliable.", "The order of its spins splits polarisations that the given structure makes alike, so the spread of the onsets is unsure, and the birefringence may owe something to that order.", "The remaining notes are on the crystal's structure and ground state.", "The ground state's band edges weren't searched for again with spin–orbit coupling, so its gap with that may be too wide."]}, "run_times": {"this_property": ["HSE06 single point with band energies, 2 runs (36 atoms, 8 k-points, bands at 2 k-points, spin-polarised): 9.7 to 9.8 min each on 32 vCPUs (Intel Xeon).", "PBEsol+U single point, 2 runs (36 atoms, 4 k-points, spin-polarised): 29 to 38 s each on 4 vCPUs (Intel Xeon).", "PBEsol+U search for the lowest filling of the orbitals (36 atoms, 4 k-points, spin-polarised, light settings): 32 s on 4 vCPUs (Intel Xeon).", "r²SCAN single point with independent-particle optics, 2 runs (36 atoms, 64 k-points, spin-polarised): 1.7 min (1 k-point for the optics, 72 empty bands) and 77 min (144 empty bands, k·p interpolation between the k-points) on 16 vCPUs.", "Together these used 31 vCPU-hours."]}}